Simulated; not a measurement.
{"formula": "Zr3MnGa3Ge2", "space_group": "P-62m", "property": "orbital make-up of the electronic states", "method": {"name": "r²SCAN, with Löwdin's projections of the states", "program": "our DFT code", "known_error": "In our tests on 61 crystals, our DFT code and VASP agreed within 0.05 eV on a centre and 1 point on a share nine times in ten, but another choice of orbitals often changes a share by 10 to 60% of itself, and typically moves a centre by 0.1 eV, or by 0.3 for an early metal's d and 0.7 for a metal's p."}, "notes": ["Our DFT code projects the states on free atoms' orbitals, made orthogonal by Löwdin's method, and our own script averages over energy, so counts and shares are approximate.", "A shell's centre is the mean energy of the middle 80% of its filled states, over all its element's atoms, and its marks are the means around their 10% and 90% points. Its count includes its share of the bonds, so a formally empty shell has one too.", "Energies are from the Fermi level, and states are counted down to −12 eV, or −17 for Zr 4d, Ga 4s, Ga 4p, Ge 4s and Ge 4p. A shell may have gaps between its marks, so its centre is a mean and needn't be a level. Weight in a distant band can pull a mark far out, and the centre too.", "Densities of states are of both spins, and are converged to about 5%, except beside narrow peaks and in dips. Those at the Fermi level are averaged over about 0.1 eV, so beside a steep edge they take in its tail.", "The rest of the states lies in shells that aren't named, such as most elements' outer s, or in no orbital, as between the atoms. Most metals' empty p shells aren't projected on, so their neighbours' counts and shares take in part of that weight.", "The remaining notes are on the crystal's structure and ground state.", "r²SCAN can give a metal moments that are too large, or that the real one lacks, and can choose the wrong order."], "structure": {"cell": {"a": 6.697, "c": 3.969}, "sites": [["Zr", "3f", 0.3964, 0, 0], ["Mn", "1a", 0, 0, 0], ["Ga", "3g", 0.7656, 0, 0.5], ["Ge", "2d", "1/3", "2/3", 0.5]], "relaxed_in": "r²SCAN", "starting_structure": "a calculated one from the Alexandria database"}, "values": {"filled_shells": {"Zr 4d": {"electrons_per_atom": 3.1, "centre_eV": -2.58, "lower_mark_eV": -6.8, "upper_mark_eV": -0.5}, "Mn 3d": {"electrons_per_atom": 5.9, "centre_eV": -1.87, "lower_mark_eV": -3.6, "upper_mark_eV": -0.5}, "Ga 4s": {"electrons_per_atom": 1.0, "centre_eV": -7.47, "lower_mark_eV": -10.8, "upper_mark_eV": -2.8}, "Ga 4p": {"electrons_per_atom": 2.2, "centre_eV": -4.16, "lower_mark_eV": -9.3, "upper_mark_eV": -1.4}, "Ge 4s": {"electrons_per_atom": 1.2, "centre_eV": -9.76, "lower_mark_eV": -11.4, "upper_mark_eV": -5.3}, "Ge 4p": {"electrons_per_atom": 3.0, "centre_eV": -3.85, "lower_mark_eV": -7.3, "upper_mark_eV": -1.7}}, "states_at_the_fermi_level_per_eV_per_atom": 0.34, "mean_states_per_eV_per_atom_in_ranges_from_the_fermi_level": {"−1.5 to 0 eV": 0.48, "−0.3 to 0 eV": 0.49, "0 to 0.3 eV": 0.55, "0 to 1.5 eV": 0.61}, "shares_at_the_fermi_level_percent": {"Zr 4d": 53, "Mn 3d": 24, "Ga 4p": 11, "Ge 4p": 4, "Ga 4s": 2, "Ge 4s": 1, "the rest": 5}, "states_at_the_fermi_level_per_eV_per_atom_of_its_element": {"Zr 4d": 0.55, "Mn 3d": 0.76, "Ga 4s": 0.018, "Ga 4p": 0.11, "Ge 4s": 0.012, "Ge 4p": 0.061}}, "ground_state": {"method": "r²SCAN", "program": "our DFT code", "energy_above_hull_meV_per_atom": 153, "magnetic_order": "antiferromagnetic"}, "notes_on_the_results": {"notes": ["Within 1.5 eV of the Fermi level the density of states, per eV and atom and averaged over about 0.1 eV, is highest (0.87) at the lower end of that range. Within 1.5 eV of the Fermi level it is lowest (0.19) at −0.55 eV."]}, "run_times": {"this_property": ["Our DFT code, r²SCAN single point with density of states (18 atoms, 7×7×7 k-mesh, 13×13×13 k-mesh for the density of states, spin-polarised): 12 min on 16 vCPUs (Intel Xeon)."]}}